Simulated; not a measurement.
{"formula": "Ba2GaTaO6", "space_group": "Fm-3m", "property": "large polarons", "method": {"name": "r²SCAN, by Fröhlich's model and Feynman's solution of it, from the band masses, the Born charges and the vibrations at Γ", "program": "dft", "known_error": "In our tests on six simple semiconductors and halides, the electrons' coupling lay within 20% of the value that follows from measurements in five (listed by Devreese, arXiv:cond-mat/0004497) and was half of it in CuCl (whose measured phonon we took from memory), and holes, edges of d or f bands and compounds of Pb, Bi or Po weren't tested."}, "notes": ["Spin–orbit coupling is left out. Where an edge is made of the levels of Ta, other than s levels, it can change that carrier's mass severalfold, and the other values change with the mass.", "Masses are in electron masses, at the polar phonons' energy from each band edge, and α is the Fröhlich coupling. The model leaves out short-range forces, which can trap a carrier whatever its α.", "The remaining notes are on the crystal's structure and ground state.", "In a wide-gap oxide of Ti, V, Nb, Ta, Mo or W, the gap in r²SCAN is typically 0 to 15% below the measured edge of absorption, by our tests.", "With spin–orbit coupling a gap in r²SCAN is usually too narrow, so it needn't be nearer the real one than the gap without."], "structure": {"cell": {"a": 8.062}, "sites": [["Ba", "8c", 0.25, 0.25, 0.25], ["Ga", "4a", 0, 0, 0], ["Ta", "4b", 0.5, 0.5, 0.5], ["O", "24e", 0.2518, 0, 0]], "relaxed_in": "r²SCAN", "starting_structure": "a calculated one from the Alexandria database"}, "values": {"electron_frohlich_coupling": 3.44, "electron_polaron_binding_meV": 262, "electron_polaron_mass_m_e": 3.7, "hole_frohlich_coupling": 3.58, "hole_polaron_binding_meV": 274, "hole_polaron_mass_m_e": 4.5, "mean_longitudinal_polar_phonon_meV": 73}, "ground_state": {"method": "r²SCAN", "program": "dft", "energy_above_hull_meV_per_atom": 0, "magnetic_order": "none"}, "notes_on_the_results": {"notes": ["ε∞ is 4.49 and ε₀ is 28.3, and 1/ε∞ − 1/ε₀, as a mean over directions, is 0.187. The longitudinal polar modes that screen most lie between 57 and 83 meV.", "Electrons, at Γ: the conductivity mass is 1.5, and α uses ⟨√m⟩² = 1.8, over 3 bands. Summed over the polar modes, α is 3.44, and with a mean phonon of 73 meV the length √(ħ/2mω) is 5.4 Å. The polaron is bound by 262 meV, and its mass is 3.7. With the band's anisotropy, the coupling is taken to add to the polaron's mass as α = 3.90 would in a round band. The bands' mixing, which is left out, would make the polaron heavier. By direction and band, the masses run from about 0.86 to 15 or more, so one mass stands for them only roughly. So heavy a carrier, with so short a length, may really be a small polaron, which this model doesn't describe.", "Holes, at Γ: the conductivity mass is 1.9, and α uses ⟨√m⟩² = 1.9, over 3 bands. Summed over the polar modes, α is 3.58, and with a mean phonon of 73 meV the length √(ħ/2mω) is 5.2 Å. The polaron is bound by 274 meV, and its mass is 4.5. The bands' mixing, which is left out, would make the polaron heavier. By direction and band, the masses run from about 0.92 to 15 or more, so one mass stands for them only roughly. So heavy a carrier, with so short a length, may really be a small polaron, which this model doesn't describe. At 0.78 Å⁻¹ from this edge the band is still within 0.05 eV of it, where even the heaviest fitted mass would put it 0.15 eV away. So the band is flatter along that way than the model takes it to be, or has another valley there, and these carriers' values are rough."]}, "run_times": {"this_property": ["r²SCAN DFPT Γ-point phonons, permittivity and Born charges with their ground state (10 atoms, 4×4×4 k-mesh, further k-points of its own for the field's response): 47 s on 4 vCPUs (Intel Xeon).", "r²SCAN single point with band energies (10 atoms, 4×4×4 k-mesh, bands at 49 k-points): 15 s on 4 vCPUs (Intel Xeon).", "Together these used 4.1 vCPU-minutes."]}}